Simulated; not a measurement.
{"formula": "Rb6NiSi2O8", "space_group": "P-1", "property": "magnetic ground state among collinear orders", "method": {"name": "r²SCAN+U (U = 2.4 eV on Ni)", "program": "dft", "known_error": "On oxides and halides with a U in our tests, it told rightly whether a magnet has a net moment or is an antiferromagnet in 158 of 184, missed measured ordered moments by 0.3 μB on average, and gave an order to 10 of 11 that really have none. Its competing phases and elements may have used any of our builds. Put on one zero, their energies agreed within 0.13 meV per atom in nine of ten, but about one magnetic run in fifty ended in another state."}, "notes": ["In a compound of low-spin Fe, Co or Ni without moments, the gap in r²SCAN+U can be too wide as well as too narrow."], "structure": {"cell": {"a": 6.456, "b": 6.888, "c": 7.704, "alpha": 85.24, "beta": 87.42, "gamma": 69.64}, "sites": [["Rb", "2i", 0.2008, 0.1983, 0.5222], ["Rb", "2i", 0.2739, 0.302, 0.0441], ["Rb", "2i", 0.3434, 0.667, 0.3349], ["Ni", "1a", 0, 0, 0], ["Si", "2i", 0.216, 0.7511, 0.7732], ["O", "2i", 0.0114, 0.0371, 0.2407], ["O", "2i", 0.1709, 0.5505, 0.71], ["O", "2i", 0.237, 0.7428, 0.9891], ["O", "2i", 0.4273, 0.7853, 0.6715]], "relaxed_in": "r²SCAN+U (U = 2.4 eV on Ni)", "starting_structure": "a guess, made by putting other elements into another crystal's structure, and relaxing or resizing it with learned potentials"}, "values": {"magnetic_order": "none", "kind_of_order_is_decided_in_this_method": true, "net_moment_μB_per_formula_unit": 0.0}, "ground_state": {"method": "r²SCAN+U", "program": "dft", "energy_above_hull_meV_per_atom": 23}, "notes_on_the_results": {"notes": ["This is the lowest state found from five collinear starts. With the two compared states relaxed and with the full k-points, this state lies 142 meV per Ni below parallel spins.", "A run that starts from free atoms' orbitals, with high parallel spins, ends instead in another insulating state with moments of 1.6 μB. That lies 8 meV per atom above the lowest state that a search of the orbitals finds, with both on a starting guess that a learned potential had relaxed and DFT hadn't."]}}